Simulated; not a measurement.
{"fragment": "SiBrI2", "formula": "SiBrI2", "face": "HfSi(210)", "about": "Part of a network of reactions for the thermal atomic layer deposition of HfSi on itself. The slab was cut from the crystal at rev-vdW-DF2's lattice (a = 6.878, b = 3.778, c = 5.234 Å), and is 6.0 Å thick, with its lowest 42% of atoms held and Si outermost. In rev-vdW-DF2 it had the lowest surface energy of 39 endings of 9 low-index faces that aren't polar, each in its smallest cell, at chemical potentials midway between those of the film's equilibria with its two neighbouring solids. In rev-vdW-DF2's tests of this slab with Cl, CO and an adatom, a finer k-mesh than the energies' moved an energy of adsorption by up to 0.004 eV (0.2%), a wider cell (where the site was the same) by 0.009 eV (0.5%), and more held layers by 0.07 eV (4.1%), where the percentages are of those energies' mean size.", "method": "Plane-wave PAW DFT. rev-vdW-DF2 made the structures and vibrations, from starts that learned potentials proposed, and r²SCAN+rVV10, optB88-vdW and RPBE are single points on those structures. optB88-vdW is close kin to rev-vdW-DF2, so their agreement shows little, and RPBE has no dispersion, so it binds large fragments too weakly. A star marks what is adsorbed. Each fragment is alone in its cell on a clean face, where a film that grows is crowded and rough. Energies are electronic, with no zero-point energy unless they say so. The slab is Hf24Si24, with its lowest 20 atoms held, in a cell of 1.07 nm² by 22.5 Å, with a dipole correction. Its k-mesh is 2×2 shifted for structures and 3×3 for energies, which are extrapolated from a Gaussian smearing of 0.2 eV. Each energy had a search for lower electronic states. rev-vdW-DF2's also tested for a magnet, and the other methods have spin only where it found one. Free molecules and solids were relaxed in rev-vdW-DF2 too, in cells and meshes of their own, and each method has one cutoff for them and the slab. Atoms count as bonded within 1.22 times the sum of their covalent radii plus 0.1 Å, and hollows of different stacking aren't told apart. Wavenumbers are with the slab held still, so by the reduced mass the stretch of a bond to one of its atoms is too low, by up to about half where that atom is much the lighter.", "search": "The learned potential PET-MAD relaxed 112 starts, which were made by docking it at random sites. It then tried 64 changes to the lowest. Another learned potential relaxed 144 more starts. DFT relaxed 5 of the proposed structures.", "known_errors": ["Against 9 binding energies of H, O and small molecules on Ru, Rh and Ir, derived from measurements, the mean absolute error was 0.33 eV (29% of the mean size) in rev-vdW-DF2, 0.49 (43%) in r²SCAN+rVV10, 0.33 (29%) in optB88-vdW and 0.29 (25%) in RPBE. In rev-vdW-DF2, all of them were too strong. RPBE's error is mostly that of NH₃ and two alkanes, which it binds too weakly or not at all. In rev-vdW-DF2, 7 differences between them of over 0.2 eV (0.61 on average) were 25% off, and 100% had the right sign. So rev-vdW-DF2 missed our pass mark (0.2 eV and 25%, with differences under 50% off and 85% right in sign). Trends between faces are barely tested. No measured case had a halogen, a precursor or a large ligand, or was on Mo or a compound.", "A random 75 early fragments were searched again, about three times as hard and from another seed. In rev-vdW-DF2 that found a state over 0.1 eV lower (3% of a mean formation energy) in 6 of them, by at most 0.8 eV. The larger ones among them had had about 50 to 65 starts on PET-MAD, where later ones have 112."], "first_starts_that_became_something_else_on_PET-MAD": {"SiBrI* + I*": 31, "SiI* + Br* + I*": 20, "Br* + 2 I* + Si*": 15, "SiBr* + 2 I*": 7, "others": 6}, "formation_energy_eV": {"reaction": "HBr(g) + SiH4(g) + 2 HI(g) → SiBrI2* + 3.5 H2(g)", "rev-vdW-DF2": -4.66, "r²SCAN+rVV10": -4.66, "optB88-vdW": -4.75, "RPBE": -3.19, "range": "1.56 eV, 36% of their mean size (0.09 eV without RPBE)", "signs": "agree"}, "in_rev-vdW-DF2": {"bonded": "Si to 1 Hf; I to 1 Hf (×2)", "bonds_to_the_slab_Å": {"Si2–Hf(s)": [2.64], "I3–Hf(s)": [2.97], "I4–Hf(s)": [2.94]}, "own_bonds_Å": {"Br1–Si2": 2.29, "Si2–I3": 2.74, "Si2–I4": 2.73}, "bader_charge_e": -0.74, "bader_charges_e": {"Br1": -0.64, "Si2": 0.76, "I3": -0.43, "I4": -0.43}, "work_function_eV": {"clean": 4.4, "with_it": 4.83}, "d_band_centre_of_the_bonded_atoms_when_clean_eV": 1.4, "largest_move_of_a_slab_atom_Å": 0.17, "wavenumbers_cm-1": "26 30 36 54 71 74 92 95 107 184 242 376", "poses_and_their_eV_above_it_on_the_structures_mesh": [["Si to 1 Hf; I to 1 Hf (×2)", 0.0], ["Br to 1 Hf; Si to 1 Si; I to 2 Hf (×2)", 0.24]], "structure_Å": "Br1 0.00 0.00 3.38; Si2 -1.38 -0.82 1.75; I3 -1.81 -3.38 2.63; I4 -3.81 0.09 2.59; Hf(s) -1.03 -0.64 -0.87; Hf(s) -1.66 -3.92 -0.29; Hf(s) -4.03 0.71 -0.28"}, "doubts": ["Some of these results are doubtful; see the notes after them."], "notes_on_the_results": {"doubts": ["In DFT 2 of its 5 starts didn't stay whole, and the lowest of those became SiI* + Br* + I*, so this minimum may be a high and short-lived one, whose energy is no guide to how strongly the face binds it."]}, "run_times": ["a search for a fragment's poses with the learned potential PET-MAD (52 atoms): 254 s on 16 vCPUs (AMD EPYC).", "relaxations with a learned potential, and not DFT (52 atoms): 18 s on one shared H100.", "rev-vdW-DF2 relaxation of a slab, 6 runs (48 to 52 atoms): 57 to 331 s each on 16 vCPUs (AMD EPYC, Intel Xeon).", "rev-vdW-DF2 single point on a slab, with a search for lower electronic states, 3 runs (48 to 52 atoms): 25 to 371 s each on 16 vCPUs (Intel Xeon).", "r²SCAN+rVV10 single point on a slab, with a search for lower electronic states, 2 runs (48 to 52 atoms): 90 to 120 s each on 16 vCPUs (AMD EPYC).", "optB88-vdW single point on a slab, with a search for lower electronic states, 2 runs (48 to 52 atoms): 50 to 91 s each on 16 vCPUs (AMD EPYC, Intel Xeon).", "RPBE single point on a slab, with a search for lower electronic states, 2 runs (48 to 52 atoms): 24 to 42 s each on 16 vCPUs (AMD EPYC).", "rev-vdW-DF2 force constants of an adsorbate by finite differences in the DFT code (52 atoms): 541 s on 16 vCPUs (Intel Xeon)."]}